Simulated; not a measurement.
{"formula": "Tl2Hg3S4", "space_group": "C2/c", "property": "the gap in a hybrid made for molecules, with unscreened exchange at long range", "method": {"name": "a long-range corrected hybrid, starting from the crystal as relaxed in r²SCAN+rVV10", "program": "dft", "settings": {"hybrid": "LC-wPBE"}, "run_in": "LC-ωPBE", "as_run": ["The DFT code calculated the crystal as relaxed in r²SCAN+rVV10, with no atom moved, in LC-ωPBE, which has no exact exchange at short range and 100% at long range, on PBE."], "in_general": "CAM-B3LYP (Yanai et al., 2004) and LC-ωPBE (Vydrov and Scuseria, 2006) lack a crystal's screening. Spin–orbit coupling and zero-point motion are left out. Allowing for those, in our tests CAM-B3LYP's gaps were 1 to 3 eV too wide in semiconductors and main-group oxides, and LC-ωPBE's 4 to 5, reaching 5 and 7 with partly filled d shells. CAM-B3LYP was within about 1 eV in alkali halides and alkaline-earth fluorides. The DFT code gives the levels and the moments. Our own scripts find the band edges, taking levels between the k-mesh's points from a like hybrid of shorter range.", "caveats": ["Spin–orbit coupling, which is left out, may narrow this gap. In our tests on 202 insulators with thallium, pooled over methods from PBE and r²SCAN to hybrids and G₀W₀, it took 0.15 eV off the gap in the median, and up to 1.0."]}, "notes": ["The DFT code calculated the crystal as relaxed in r²SCAN+rVV10, with no atom moved, in LC-ωPBE, which has no exact exchange at short range and 100% at long range, on PBE."], "structure": {"cell": {"a": 11.538, "b": 6.734, "c": 12.999, "beta": 114.91}, "sites": [["Tl", "8f", 0.1744, 0.0786, 0.0499], ["Hg", "4e", 0, 0.125, 0.25], ["Hg", "8f", 0.059, 0.3869, 0.6527], ["S", "8f", 0.0888, 0.3516, 0.4265], ["S", "8f", 0.1804, 0.1117, 0.7556]], "relaxed_in": "r²SCAN+rVV10", "starting_structure": "a measured one from the Crystallography Open Database"}, "values": {"band_gap_by_LC-ωPBE_in_eV": 6.63}, "notes_on_the_results": {"notes": ["Band gap (LC-ωPBE): 6.63 eV, indirect, from the zone-boundary point k = (1, 0, −0.5) to the zone-boundary point k = (0.5, 0.5, 0). The least direct gap is 6.68 eV, at the zone-boundary point k = (0.5, 0.5, 0). Spin–orbit coupling, which is left out, may narrow this gap. In our tests on 202 insulators with thallium, pooled over methods from PBE and r²SCAN to hybrids and G₀W₀, it took 0.15 eV off the gap in the median, and up to 1.0. r²SCAN+rVV10's own gap is 1.77 eV, from a point near k = (0.73, 0.4, −0.24) to Γ, and its least direct gap is 1.98 eV. Here k is in the reciprocal axes of the conventional cell."]}, "run_times": {"this_calculation": ["LC-ωPBE single point (18 atoms, 24 k-points): 4.5 min on 16 vCPUs (Intel Xeon).", "The DFT code, double-range-separated hybrid single point with band energies (18 atoms, 24 k-points, bands at 4 k-points): 3.0 min on 16 vCPUs (AMD EPYC).", "Together these used 2.0 vCPU-hours."]}}